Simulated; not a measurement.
{"material": "amorphous La₅₆Al₄₄ oxide", "family": "amorphous high-κ oxides", "design": {"base": "La", "second": "Al", "second_percent": 44, "third": null, "third_percent": 0, "fourth": null, "fourth_percent": 0, "nitrogen": 0}, "nominal_atomic_percent": {"Al": 17.6, "La": 22.4, "O": 60.0}, "method": "One cell of this glass, which learned potentials quenched from the melt and DFT then relaxed. One cell's values scatter about the glass's. Springs kept the hot anions from pairing. So fast a quench leaves more disorder than a real glass has, and the composition may really crystallise or unmix. VASP then calculated the cells in r²SCAN+rVV10 at one k-point, without spin. A cell counts as relaxed if no force is over 0.15 eV/Å. A learned potential proposes how the ions follow a strain or a field, and directions in which it slides are pinned. That can leave one cell's modulus a fifth too high. The moduli are Voigt's averages, an upper bound. Neighbours are counted within 1.32 times the cation's usual distance to its three nearest anions, and their means are over the cations. The mean bond length averages each kind of bond's median. The formation energy is from the elements' crystals and molecules, whose runs had their own cutoff and k-meshes, with no correction. The electrons' responses are plain r²SCAN's. The spectrum is of independent electrons on a finer mesh, with the empty bands raised by HSE06's shift. Tauc's line is fitted where α is 30,000 to 200,000 per cm, and no gap is given where it ends well below the cells' lowest transitions. The index is at 633 nm, from ε∞ in a finite field, with that spectrum's dispersion.", "check_against_measurements": {"summary": "Against measurements on dense films and bulk glasses of oxides and oxynitrides, this method's mean error, and its root-mean-square error in a change, were: density 1% low and 5% (45 cases); Young's modulus 18% low and 21% (29 cases); index 1% high and 3% (34 cases); dielectric constant κ 3% low and 37% (76 cases); Tauc gap 13% low and 23% (31 cases, and 1 with no value). Over amorphous materials of all sorts, they were 1% high and 2% for 50 bond lengths, and 1% high and 13% for 53 coordination numbers. No formation energy or thermal conductivity was compared.", "properties": {"density": {"bar": "met", "least_change_taken_as_resolved": "12%"}, "Young's modulus": {"bar": "missed, with an error in a change of 21% (23% among films), against a bar of 11% and 64% for predicting no change", "least_change_taken_as_resolved": "26%"}, "refractive index": {"bar": "missed, with an error in a change of 4.1% among films, against a bar of 3.5% and 19% for predicting no change", "least_change_taken_as_resolved": "7%"}, "dielectric constant κ": {"bar": "missed, with an error in a change of 37% (45% among films), against a bar of 15% and 90% for predicting no change", "least_change_taken_as_resolved": "57%"}, "Tauc gap": {"bar": "missed, with an error in a change of 23%, against a bar of 9% and 39% for predicting no change", "least_change_taken_as_resolved": "26%"}, "mean bond length": {"bar": "missed, with an error in a change of 2.7% among films, against a bar of 2% and 22% for predicting no change", "least_change_taken_as_resolved": "4%"}, "mean coordination number": {"bar": "missed, with an error in a change of 13% (15% among films), against a bar of 10% and 69% for predicting no change", "least_change_taken_as_resolved": "17%"}}}, "known_limit": "In the comparison with measurements, five of nine films with much La or Zr had a calculated κ of 1.6 to 1.8 times the measured one, though two of LaLuO₃ had a third too little. So a rise in κ that comes from adding either may not be real.", "atoms_in_the_cell": {"Al": 18, "La": 22, "O": 60}, "density_g_per_cm3": 5.048, "youngs_modulus_gpa": 85.258, "mean_coordination": 5.5, "mean_bond_length_angstrom": 2.255, "formation_energy_ev_per_atom": -3.496, "static_dielectric_constant": 16.3, "refractive_index": 1.904, "tauc_gap_ev": 5.397, "bulk_modulus_gpa": 90.842, "shear_modulus_gpa": 31.728, "electronic_dielectric_constant": 3.532, "hse06_gap_between_levels_at_gamma_ev": 4.865, "failures": [], "structure_from_the_learned_potential": {"cubic_cell_side_angstrom": 11.407, "positions_angstrom": {"Al": [[2.742, 9.024, 8.216], [5.72, 10.034, 2.072], [7.041, 5.192, 6.338], [7.622, 4.195, 11.068], [3.991, 6.147, 6.689], [11.034, 5.129, 9.486], [8.467, 0.973, 1.903], [5.115, 10.998, 7.29], [1.636, 2.855, 3.602], [3.289, 2.384, 9.518], [8.376, 6.327, 8.881], [7.761, 7.106, 3.795], [5.334, 9.128, 4.762], [0.321, 5.605, 4.09], [8.847, 9.685, 2.632], [7.922, 9.766, 0.04], [10.731, 8.553, 4.627], [3.413, 5.203, 3.591]], "La": [[2.348, 10.696, 5.34], [11.247, 7.914, 7.608], [8.579, 4.029, 3.156], [11.335, 9.392, 11.117], [4.278, 2.995, 6.21], [0.647, 0.194, 2.073], [10.246, 0.927, 4.858], [3.739, 10.365, 11.118], [0.124, 0.422, 8.672], [0.936, 3.714, 7.178], [8.667, 2.557, 7.613], [6.482, 0.96, 10.27], [5.823, 6.72, 1.051], [8.455, 10.209, 7.705], [2.263, 6.296, 10.555], [6.767, 1.035, 4.614], [9.974, 6.452, 0.875], [5.747, 8.155, 8.64], [5.359, 4.609, 9.271], [2.379, 8.195, 2.582], [11.03, 2.798, 0.214], [4.075, 3.065, 1.183]], "O": [[8.459, 11.254, 3.325], [6.648, 9.749, 10.246], [9.157, 8.548, 11.319], [9.998, 6.5, 9.465], [0.861, 7.457, 0.756], [7.438, 3.056, 9.755], [7.225, 2.086, 2.511], [9.187, 8.288, 3.673], [0.704, 9.489, 3.938], [6.441, 3.497, 6.124], [4.335, 0.594, 6.076], [3.775, 1.303, 10.807], [2.035, 8.627, 9.765], [0.741, 3.953, 4.704], [3.338, 3.399, 3.714], [4.571, 8.773, 1.488], [2.028, 10.091, 1.175], [10.523, 5.366, 2.867], [7.948, 7.843, 8.148], [6.25, 7.904, 3.962], [3.576, 8.994, 4.54], [1.974, 2.07, 8.433], [1.889, 6.051, 3.46], [5.371, 11.356, 0.988], [4.64, 6.742, 10.29], [4.172, 5.614, 5.063], [9.232, 0.715, 8.835], [8.931, 2.703, 4.959], [6.465, 0.262, 8.12], [4.07, 5.48, 1.978], [0.248, 4.99, 11.108], [1.39, 1.208, 4.232], [5.714, 6.068, 7.23], [5.984, 4.137, 0.355], [4.068, 10.171, 8.499], [3.314, 4.695, 7.451], [4.75, 2.513, 8.544], [7.817, 6.283, 2.213], [10.032, 1.776, 2.159], [10.643, 3.537, 8.943], [5.647, 10.559, 3.735], [3.451, 7.621, 7.457], [10.338, 10.083, 1.829], [11.025, 1.767, 6.823], [0.926, 5.777, 8.505], [0.31, 0.552, 11.057], [7.845, 5.763, 4.905], [11.285, 6.947, 5.19], [8.241, 0.122, 0.365], [7.439, 5.841, 10.319], [7.341, 9.328, 1.696], [1.511, 9.8, 7.264], [10.586, 9.627, 8.895], [5.785, 9.57, 6.434], [1.482, 2.635, 1.851], [8.186, 5.044, 7.685], [9.049, 4.128, 0.62], [10.21, 9.419, 6.06], [3.292, 3.921, 10.492], [8.342, 0.42, 6.084]]}}, "structure_relaxed_by_dft": {"cubic_cell_side_angstrom": 11.398, "positions_angstrom": {"Al": [[2.735, 9.032, 8.202], [5.712, 10.05, 2.077], [7.045, 5.19, 6.346], [7.608, 4.195, 11.068], [3.989, 6.147, 6.686], [11.024, 5.116, 9.465], [8.454, 0.967, 1.905], [5.108, 11.0, 7.3], [1.65, 2.853, 3.584], [3.272, 2.383, 9.509], [8.374, 6.329, 8.886], [7.767, 7.095, 3.801], [5.337, 9.13, 4.77], [0.335, 5.597, 4.1], [8.837, 9.663, 2.62], [7.906, 9.751, 0.042], [10.729, 8.55, 4.619], [3.428, 5.204, 3.58]], "La": [[2.359, 10.694, 5.316], [11.243, 7.911, 7.601], [8.572, 4.017, 3.163], [11.328, 9.38, 11.106], [4.273, 3.0, 6.213], [0.652, 0.197, 2.059], [10.233, 0.875, 4.848], [3.74, 10.359, 11.118], [0.125, 0.418, 8.646], [0.939, 3.701, 7.165], [8.663, 2.543, 7.602], [6.472, 0.977, 10.258], [5.83, 6.735, 1.042], [8.451, 10.197, 7.699], [2.26, 6.291, 10.539], [6.761, 1.058, 4.614], [9.978, 6.432, 0.886], [5.736, 8.158, 8.64], [5.351, 4.604, 9.263], [2.384, 8.19, 2.584], [11.025, 2.793, 0.199], [4.039, 3.055, 1.165]], "O": [[8.438, 11.232, 3.318], [6.616, 9.716, 10.257], [9.145, 8.529, 11.351], [9.999, 6.499, 9.468], [0.85, 7.449, 0.754], [7.431, 3.057, 9.753], [7.212, 2.089, 2.499], [9.194, 8.268, 3.66], [0.705, 9.494, 3.931], [6.443, 3.493, 6.135], [4.332, 0.606, 6.081], [3.737, 1.305, 10.81], [1.993, 8.614, 9.729], [0.773, 3.947, 4.709], [3.358, 3.391, 3.68], [4.57, 8.783, 1.489], [2.026, 10.067, 1.166], [10.521, 5.347, 2.884], [7.939, 7.837, 8.141], [6.273, 7.918, 3.981], [3.584, 8.98, 4.541], [1.984, 2.056, 8.39], [1.896, 6.042, 3.455], [5.355, 11.382, 1.003], [4.626, 6.749, 10.284], [4.178, 5.589, 5.068], [9.217, 0.711, 8.849], [8.931, 2.669, 4.937], [6.463, 0.268, 8.124], [4.071, 5.528, 1.97], [0.261, 4.974, 11.081], [1.398, 1.211, 4.205], [5.714, 6.064, 7.236], [5.97, 4.124, 0.351], [4.062, 10.169, 8.514], [3.321, 4.692, 7.463], [4.754, 2.503, 8.563], [7.812, 6.273, 2.217], [10.029, 1.761, 2.158], [10.635, 3.514, 8.937], [5.622, 10.569, 3.742], [3.441, 7.617, 7.457], [10.33, 10.09, 1.837], [11.015, 1.745, 6.801], [0.907, 5.763, 8.458], [0.325, 0.551, 11.025], [7.845, 5.749, 4.908], [11.285, 6.946, 5.196], [8.22, 0.116, 0.369], [7.432, 5.841, 10.321], [7.32, 9.323, 1.699], [1.511, 9.827, 7.254], [10.56, 9.611, 8.884], [5.778, 9.572, 6.446], [1.495, 2.644, 1.827], [8.191, 5.041, 7.691], [9.043, 4.114, 0.618], [10.199, 9.434, 6.039], [3.252, 3.926, 10.464], [8.317, 0.416, 6.075]]}}, "run_times": ["melt and quench on the learned potential PET-MAD-S 1.6 (with VASP's single points, to correct its pressure), 6 runs (100 atoms): 6,415 to 9,194 s each on 4 vCPUs (AMD EPYC, Intel Xeon).", "r²SCAN+rVV10 relaxation in VASP, 6 runs (100 atoms): 487 to 689 s each on 16 vCPUs (AMD EPYC).", "r²SCAN response to a field in VASP, 4 runs (100 atoms): 2,540 to 3,140 s each on 16 vCPUs (AMD EPYC, Intel Xeon).", "r²SCAN+rVV10 force constants in VASP, 4 runs (100 atoms): 886 to 1,556 s each on 16 vCPUs (AMD EPYC).", "r²SCAN+rVV10 elastic constants in VASP, 6 runs (100 atoms): 1,343 to 2,315 s each on 16 vCPUs (AMD EPYC).", "HSE06 levels in VASP, 4 runs (100 atoms): 283 to 625 s each on 16 vCPUs (AMD EPYC, Intel Xeon).", "r²SCAN optical spectrum in VASP, 4 runs (100 atoms): 888 to 1,522 s each on 16 vCPUs (AMD EPYC)."]}